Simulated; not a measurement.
{"formula": "Ti2VGa2", "space_group": "P4/mbm", "property": "orbital make-up of the electronic states", "method": {"name": "r²SCAN, with Löwdin's projections of the states", "program": "our DFT code", "known_error": "In our tests on 61 crystals, our DFT code and VASP agreed within 0.05 eV on a centre and 1 point on a share nine times in ten, but another choice of orbitals often changes a share by 10 to 60% of itself, and typically moves a centre by 0.1 eV, or by 0.3 for an early metal's d and 0.7 for a metal's p."}, "notes": ["Our DFT code projects the states on free atoms' orbitals, made orthogonal by Löwdin's method, and our own script averages over energy, so counts and shares are approximate.", "A shell's centre is the mean energy of the middle 80% of its filled states, over all its element's atoms, and its marks are the means around their 10% and 90% points. Its count includes its share of the bonds, so a formally empty shell has one too.", "Energies are from the Fermi level, and states are counted down to −17 eV. A shell may have gaps between its marks, so its centre is a mean and needn't be a level. Weight in a distant band can pull a mark far out, and the centre too.", "Densities of states are of both spins, and are converged to about 5%, except beside narrow peaks and in dips. Those at the Fermi level are averaged over about 0.1 eV, so beside a steep edge they take in its tail.", "The rest of the states lies in shells that aren't named, such as most elements' outer s, or in no orbital, as between the atoms. Most metals' empty p shells aren't projected on, so their neighbours' counts and shares take in part of that weight.", "The remaining notes are on the crystal's structure and ground state.", "r²SCAN can give a metal moments that are too large, or that the real one lacks, and can choose the wrong order."], "structure": {"cell": {"a": 6.778, "c": 3.457}, "sites": [["Ti", "4g", 0.1736, 0.6736, 0], ["V", "2b", 0, 0, 0.5], ["Ga", "4h", 0.3713, 0.8713, 0.5]], "relaxed_in": "r²SCAN", "starting_structure": "a calculated one from the Alexandria database"}, "values": {"filled_shells": {"Ti 3d": {"electrons_per_atom": 2.9, "centre_eV": -1.55, "lower_mark_eV": -4.5, "upper_mark_eV": -0.4}, "V 3d": {"electrons_per_atom": 3.8, "centre_eV": -1.51, "lower_mark_eV": -3.1, "upper_mark_eV": -0.7}, "Ga 4s": {"electrons_per_atom": 1.1, "centre_eV": -6.95, "lower_mark_eV": -9.1, "upper_mark_eV": -3.7}, "Ga 4p": {"electrons_per_atom": 2.6, "centre_eV": -2.71, "lower_mark_eV": -6.3, "upper_mark_eV": -1.0}}, "states_at_the_fermi_level_per_eV_per_atom": 0.43, "mean_states_per_eV_per_atom_in_ranges_from_the_fermi_level": {"−1.5 to 0 eV": 0.92, "−0.3 to 0 eV": 0.42, "0 to 0.3 eV": 0.55, "0 to 1.5 eV": 0.92}, "shares_at_the_fermi_level_percent": {"Ti 3d": 59, "V 3d": 27, "Ga 4p": 11, "the rest": 3}, "states_at_the_fermi_level_per_eV_per_atom_of_its_element": {"Ti 3d": 0.63, "V 3d": 0.57, "Ga 4s": 0.004, "Ga 4p": 0.11}}, "ground_state": {"method": "r²SCAN", "program": "our DFT code", "energy_above_hull_meV_per_atom": 31, "magnetic_order": "antiferromagnetic"}, "notes_on_the_results": {"notes": ["Within 1.5 eV of the Fermi level the density of states, per eV and atom and averaged over about 0.1 eV, is highest (1.53) at the lower end of that range. Within 1.5 eV of the Fermi level it is lowest (0.39) at −0.25 eV."]}, "run_times": {"this_property": ["Our DFT code, r²SCAN single point with density of states (20 atoms, 180 k-points, 10×10×10 k-mesh for the density of states, spin-polarised): 86 s on 16 vCPUs (Intel Xeon)."]}}